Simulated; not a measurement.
{"formula": "Mg2ScCr3S8", "space_group": "R-3m", "property": "dielectric response", "method": {"name": "r²SCAN finite displacements for the vibrations and the Born charges, by forces and Berry phases, and HSE06 perturbation theory for the electronic permittivity, at 0 K, in its magnetic order", "program": "dft", "known_error": "In our tests of this method on magnetic insulators in which HSE06 gave a value, most of them with a U, the electronic permittivity was typically 5% from the measured one (12 crystals, whose mean errors reached 10%), and the static one typically 7% (15, many measured at room temperature, whose mean errors reached 21%)."}, "notes": ["Perturbation theory here doesn't take r²SCAN with spin, so the electronic permittivity is HSE06's, on the same structure.", "The indices and the reflectance, at normal incidence, hold well below the gap and above the vibrations, and the polarisability is by Clausius and Mossotti's relation. A single permittivity is a mean over directions, and the single index and the reflectance follow from the mean electronic permittivity. The principal indices are listed lowest first, and the birefringence is their spread.", "Tensors have x along a and y in the plane of a and b, and a Born tensor is that of the atom at its site's listed position, with a row for each direction of the field. An element's sites are numbered in the structure's order.", "The listed frequencies are harmonic, at Γ and transverse, with each degenerate set given once. Stability away from Γ wasn't calculated.", "The remaining notes are on the crystal's structure and ground state.", "r²SCAN can choose the wrong magnetic order, or give one to a crystal that really has none."], "caution": "The crystal's structure or ground state is in some doubt; see the notes after the results.", "structure": {"cell": {"a": 7.28, "c": 17.864}, "sites": [["Mg", "6c", 0, 0, 0.3756], ["Sc", "3a", 0, 0, 0], ["Cr", "9d", 0.5, 0, 0.5], ["S", "6c", 0, 0, 0.2374], ["S", "18h", 0.1549, 0.8451, 0.0919]], "relaxed_in": "r²SCAN", "starting_structure": "a calculated one from the Materials Project"}, "values": {"static_permittivity": 10.6, "electronic_permittivity": 6.24, "ionic_permittivity": 4.34, "refractive_index": 2.5, "principal_refractive_indices": [2.439, 2.528, 2.528], "birefringence": 0.09, "reflectance_below_the_gap": 0.183, "electronic_polarisability_Å3_per_formula_unit": 41.5, "static_permittivity_tensor": [[10.4, 0, 0], [0, 10.4, 0], [0, 0, 11.0]], "electronic_permittivity_tensor": [[6.39, 0, 0], [0, 6.39, 0], [0, 0, 5.95]], "born_charges_e": [{"site": "Mg", "mean": 2.28, "tensor": [[2.18, 0, 0], [0, 2.18, 0], [0, 0, 2.5]]}, {"site": "Sc", "mean": 3.67, "tensor": [[2.47, 0, 0], [0, 2.47, 0], [0, 0, 6.07]]}, {"site": "Cr", "mean": 2.28, "tensor": [[1.76, 0, 0], [0, 3.63, -0.6], [0, -0.57, 1.44]]}, {"site": "S1", "mean": -1.76, "tensor": [[-1.82, 0, 0], [0, -1.82, 0], [0, 0, -1.63]]}, {"site": "S2", "mean": -1.93, "tensor": [[-1.78, -0.18, 0.02], [-0.18, -1.98, -0.01], [0.1, -0.06, -2.02]]}], "infrared_active_frequencies_cm-1": [118, 130, 138, 186, 272, 276, 286, 291, 291, 295, 312, 350, 379, 381], "permittivity_that_each_adds": [0.07, 0.02, 0.44, 0.04, 0.86, 0.01, 0.14, 1.17, 0.24, 0.25, 0.23, 0.27, 0.03, 0.56], "other_optical_frequencies_cm-1": [128, 180, 188, 222, 228, 239, 282, 284, 295, 355, 379, 382], "highest_polar_longitudinal_frequency_cm-1": 419}, "ground_state": {"method": "r²SCAN", "program": "dft", "energy_above_hull_meV_per_atom": 21, "magnetic_order": "antiferromagnetic"}, "notes_on_the_results": {"notes": ["Of the 4.34 that the ions add to the mean permittivity, 1.17 comes from the vibration at 291 cm⁻¹ (kinetic energy 51% Cr and 46% S), 0.86 from that at 272 cm⁻¹ (46% S, 38% Sc and 13% Cr) and 0.56 from that at 381 cm⁻¹ (62% S, 18% Mg and 13% Cr). The lowest vibration that adds 0.1 or more is at 138 cm⁻¹ (41% S, 29% Cr and 23% Mg), and adds 0.44. The polar vibrations' mean frequency, weighted by what each adds and taken over inverse squares, is 254 cm⁻¹. That leaves out those under 138 cm⁻¹, which together add only 0.10.", "The lowest optical vibration's kinetic energy is 41% S, 32% Sc and 27% Cr, and the highest one's 88% S and 12% Mg.", "The structure's symmetry forbids piezoelectricity.", "For comparison, the crystal was relaxed again and calculated wholly in PBEsol, with a U of 2.8 eV on Cr. Its volume there is 1.3% smaller. Its gap on the k-mesh is then 1.39 eV. That gives a mean electronic permittivity of 7.69 and a static one of 12.0, with the lowest vibration at 105 cm⁻¹. That relaxation, and any run in PBEsol with phonons or Berry phases, count in this record's times, but not in its values.", "The remaining notes are on the crystal's structure and ground state.", "Without a U, the gap in r²SCAN of a compound with moments on an open d shell can be several times too narrow."]}, "run_times": {"this_property": ["r²SCAN finite-difference Γ-point phonons with their ground state (28 atoms, 32 k-points, spin-polarised): 6.7 min on 16 vCPUs (AMD EPYC).", "r²SCAN single point with Berry-phase polarisation, 12 runs (28 atoms, 4×4×4 k-mesh, spin-polarised): 15 to 53 s each on 16 vCPUs (AMD EPYC), summing to 7.6 min.", "HSE06 single point (28 atoms, 16 k-points, spin-polarised): 67 s on 16 vCPUs (AMD EPYC).", "HSE06 DFPT permittivity and Born charges with their ground state (28 atoms, 16 k-points, further k-points of its own for the field's response, spin-polarised): 13 min on 32 vCPUs (Intel Xeon).", "PBEsol+U single point, 2 runs (28 atoms, spin-polarised): 16 s (25 k-points) and 38 s (108 k-points) on 4 vCPUs.", "PBEsol+U relaxation (28 atoms, 25 k-points, spin-polarised, 5 steps): 36 s on 4 vCPUs (Intel Xeon 6975P-C).", "PBEsol+U single point with band energies, 2 runs (28 atoms, 108 k-points, spin-polarised): 40 s (bands at 9 k-points) and 85 s (bands at 26 k-points) on 4 vCPUs.", "PBEsol+U DFPT Γ-point phonons, permittivity and Born charges with their ground state (28 atoms, 32 k-points, further k-points of its own for the field's response, spin-polarised): 4.7 min on 16 vCPUs (AMD EPYC).", "Together these used 13 vCPU-hours."]}}